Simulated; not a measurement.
{"material": "amorphous Al₂₈Si₂₇K₂₅B₂₀ oxide", "nominal_atomic_percent": {"Al": 11.74, "B": 8.39, "K": 10.48, "O": 58.07, "Si": 11.32}, "how_its_cells_were_made": "The learned potential PET-MAD-S 1.6 cooled 6 melts of about 99 atoms (starting temperature 4200 to 4400 K) at 120 K/ps, with its pressure corrected to DFT's, to 45% of their starting temperature, and then to 300 K in a few ps. VASP, in r²SCAN+rVV10 without spin, then relaxed each glass's atoms and volume at 0 K. Springs kept the hot anions from pairing. So fast a quench leaves more disorder than a real glass has, and the composition may really crystallise or unmix.", "cell": "Number 4 of 6. One cell's values scatter about the glass's.", "atoms_in_the_cell": {"Al": 12, "B": 8, "K": 10, "O": 57, "Si": 11}, "structure": {"method": "A learned potential's quench, last relaxed in r²SCAN+rVV10 by our DFT code.", "cubic_cell_side_angstrom": 11.305, "positions_angstrom": {"Al": [[7.98, 3.97, 9.97], [7.05, 9.76, 10.6], [3.61, 5.68, 8.8], [2.82, 9.56, 2.45], [6.54, 1.48, 10.25], [6.87, 5.1, 4.61], [0.24, 5.56, 9.25], [5.6, 8.7, 1.49], [3.74, 0.95, 10.41], [8.92, 10.27, 1.58], [5.13, 3.01, 8.5], [8.78, 6.15, 2.12]], "B": [[5.25, 1.81, 1.57], [4.29, 9.64, 10.28], [0.07, 2.71, 1.77], [4.79, 11.24, 3.26], [1.31, 7.44, 8.35], [9.88, 3.72, 7.86], [10.22, 5.21, 0.26], [4.92, 6.02, 0.17]], "K": [[8.48, 2.44, 3.35], [0.54, 10.26, 10.13], [2.02, 10.4, 5.81], [10.15, 9.32, 5.07], [4.18, 7.54, 4.68], [1.8, 6.11, 1.28], [8.62, 6.94, 7.71], [1.85, 2.55, 7.55], [6.15, 10.98, 7.16], [4.16, 2.36, 4.93]], "O": [[5.33, 4.54, 3.91], [6.05, 2.73, 7.03], [9.44, 4.33, 10.86], [7.53, 8.27, 9.78], [3.86, 8.37, 1.78], [3.33, 10.58, 10.36], [5.84, 7.07, 0.15], [3.86, 4.08, 8.21], [8.22, 2.13, 10.79], [10.38, 1.83, 4.99], [10.15, 2.15, 1.45], [6.05, 2.93, 1.84], [4.19, 6.82, 7.61], [4.58, 1.2, 2.54], [11.29, 7.39, 8.48], [8.44, 3.59, 8.09], [10.54, 11.21, 6.87], [5.19, 1.38, 0.25], [6.91, 6.73, 5.18], [0.54, 2.67, 3.04], [7.35, 5.63, 9.75], [8.34, 6.79, 0.6], [9.47, 11.25, 0.24], [6.37, 3.2, 9.74], [7.37, 9.3, 4.56], [0.24, 0.06, 3.57], [10.35, 9.48, 2.18], [7.54, 9.41, 0.96], [4.76, 1.38, 9.06], [4.37, 8.74, 9.27], [7.03, 11.22, 9.72], [5.85, 0.27, 4.41], [5.34, 9.63, 11.19], [4.04, 5.78, 10.51], [1.39, 8.98, 3.45], [0.98, 3.94, 9.56], [7.8, 3.98, 5.54], [10.51, 2.61, 7.42], [6.24, 7.68, 2.82], [4.94, 5.23, 1.32], [5.74, 10.3, 2.52], [10.93, 1.75, 10.32], [1.9, 6.23, 8.8], [0.88, 3.25, 0.81], [1.74, 1.63, 5.18], [11.13, 5.98, 10.91], [10.38, 4.93, 8.04], [2.26, 1.81, 10.39], [8.33, 1.52, 6.48], [7.42, 5.0, 2.77], [2.1, 8.47, 7.9], [1.56, 10.38, 1.42], [8.81, 7.27, 3.48], [4.25, 9.33, 6.63], [10.17, 5.24, 1.67], [8.24, 11.18, 2.97], [3.62, 10.6, 3.61]], "Si": [[9.99, 1.32, 6.49], [0.95, 2.73, 10.56], [0.48, 10.07, 2.59], [7.6, 2.94, 6.76], [9.65, 1.52, 11.3], [7.34, 7.75, 3.97], [5.87, 4.46, 2.38], [7.34, 6.94, 10.68], [0.5, 1.54, 4.23], [6.91, 10.61, 3.66], [3.79, 8.38, 7.79]]}}, "density": {"method": "The volume that VASP's r²SCAN+rVV10 gave after the learned potential's quench.", "known_error": "It was 4% from the measured density (root mean square) in 45 oxide glasses and dense films.", "g_per_cm3": 2.32}, "thermal_conductivity": {"method": "Calculated by the harmonic theory of Allen and Feldman, in r²SCAN+rVV10 without spin, by our plane-wave PAW DFT code. That relaxed the cell's atoms again at its volume, to 0.003 eV/Å, and found its force constants by perturbation theory, at 500 eV and Γ. They were interpolated to 4×4×4 wavevectors, with the long-ranged forces of the Born charges. A mode's diffusivity sums its couplings to the others by the heat flux, and we gave that sum's delta function a Gaussian's standard deviation of 1.4 meV, which is four spacings of the lower half of the modes. The modes have Bose–Einstein statistics, and the structure is frozen at every temperature. Anharmonicity, the long free paths of sound waves, any electrons' heat and a film's interfaces are left out.", "known_error": "It usually reads low, and it failed its check on films. For about 55 bulk oxide glasses at room temperature, it gave a median 0.8 of the measured value, and 0.65 to 1.1 for eight in ten. About a quarter of those were measured as diffusivities, which we multiplied by our own heat capacities. For 19 oxide and nitride films the median was 0.8 too, but that range was 0.5 to 1.6, and it predicted the changes between one laboratory's films no better than assuming none. In–Zn and In–Ga–Zn oxides read 0.45 to 0.75, and no oxide of Hf or Zr could be checked. Other temperatures are nearly unchecked, and the cold values can be much lower still, as Si₃N₄'s was at 100 K.", "at_300_k_w_per_m_k": 0.603, "along_x_y_and_z_at_300_k_w_per_m_k": [0.697, 0.614, 0.498], "by_temperature_w_per_m_k": {"100 K": 0.333, "150 K": 0.44, "200 K": 0.513, "250 K": 0.565, "300 K": 0.603, "400 K": 0.654, "500 K": 0.686, "600 K": 0.706}}, "dielectric_response": {"method": "Perturbation theory in r²SCAN+rVV10 by our DFT code, on a shifted 2×2×2 mesh, with the ions' part from the harmonic modes at Γ. One soft mode can dominate that part in a cell.", "known_error": "These weren't themselves checked against measurements. In 356 oxide cells both constants were a median 2% above those of a method in VASP, whose static constant erred by about 25% against measured oxides. That one was 1.6 to 1.8 times too high for five of nine films with much La or Zr, and only 0.4 to 0.6 of the four highest measured constants, those of Nb₂O₅, SrTa₂O₆, LaLuO₃ and a bismuth borate.", "electronic_dielectric_constant": 2.25, "static_dielectric_constant": 6.2, "mean_born_charges_e": {"Al": 2.58, "B": 2.13, "K": 1.18, "O": -1.61, "Si": 2.92}}, "run_times": ["r²SCAN+rVV10 relaxation, perturbation theory with a field and Allen–Feldman sums in our DFT code (98 atoms): 412 s on 16 vCPUs (AMD EPYC)."]}